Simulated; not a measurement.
{"formula": "ZnSc2VO6", "space_group": "P1", "property": "band gap and magnetic moments under pressure", "method": {"name": "r²SCAN+U (U = 1 eV on V), from cells of slightly less and more volume with the shape and atoms relaxed, at 0 K", "program": "dft", "known_error": "In our tests of r²SCAN on nine mostly stiff crystals without moments, the gap's dE/d ln V was on average 1.0 eV from the measured one and its dE/dP 7 meV per GPa, though a soft crystal's error per GPa can be many times that, and those tests say nothing of a magnet's slopes."}, "notes": ["The remaining notes are on the crystal's structure and ground state.", "r²SCAN+U can choose the wrong magnetic order, or give one to a crystal that really has none.", "A U can give moments to a compound with one d electron that really has none, as it does the metal SrVO₃, and VO₂, whose ions really pair."], "caution": "Some of these results are doubtful; see the notes after them.", "values": {"gap_slope_with_pressure_meV_per_GPa": -10.1, "gap_slope_with_log_volume_eV": 1.48, "least_direct_gap_slope_with_log_volume_eV": 0.76, "log_moment_slope_with_log_volume": 0.3, "hydrostatic_bulk_modulus_GPa": 146}, "structure": {"cell": {"a": 5.155, "b": 5.199, "c": 5.548, "alpha": 91.34, "beta": 117.37, "gamma": 119.05}, "sites": [["Zn", "1a", 0, 0, 0], ["Sc", "1a", 0.4538, 0.2141, 0.6668], ["Sc", "1a", 0.467, 0.7329, 0.1753], ["V", "1a", 0.0479, 0.5213, 0.5556], ["O", "1a", 0.2429, 0.7928, 0.3738], ["O", "1a", 0.2501, 0.9145, 0.8585], ["O", "1a", 0.5307, 0.6151, 0.8437], ["O", "1a", 0.6171, 0.4392, 0.3787], ["O", "1a", 0.9596, 0.3259, 0.8484], ["O", "1a", 0.9642, 0.1485, 0.358]], "relaxed_in": "r²SCAN+U (U = 1 eV on V)", "starting_structure": "a calculated one from the Alexandria database"}, "ground_state": {"method": "r²SCAN+U", "program": "dft", "energy_above_hull_meV_per_atom": 45, "band_gap_eV": 1.26, "magnetic_order": "ferromagnetic"}, "notes_on_the_results": {"notes": ["With 2% less and more volume (steps of 0.02 in ln V), and the shape and atoms relaxed, in the same magnetic order, the pressure changes by +3.17 and −2.67 GPa, which is a bulk modulus of 146 GPa. Each 1% of volume changes a by 0.17%, b by 0.26% and c by 0.36%, and the angles too.", "The r²SCAN+U gap changes by −29 meV when squeezed and by +31 meV when stretched, so dE/d ln V is 1.48 eV and dE/dP is −10.1 meV per GPa.", "The least direct gap changes by −15 meV when squeezed and by +15 meV when stretched, so its dE/d ln V is 0.76 eV and its dE/dP is −5.2 meV per GPa.", "The integral of the spin density's size, which is 0.12 μB per atom, changes by −0.61% when squeezed and by +0.57% when stretched, so d ln m/d ln V is 0.30. The net moment doesn't change.", "A slope of under 1 eV in the volume is within the method's error, so even its sign is unsure."]}, "run_times": {"this_property": ["r²SCAN+U relaxation in a fixed cell, 11 runs (10 atoms, 7×7×7 k-mesh, spin-polarised): from 25 s (1 step) to 97 s (7 steps) on 16 vCPUs (AMD EPYC), summing to 14 min.", "r²SCAN+U single point with band energies, 3 runs (10 atoms, 7×7×7 k-mesh, spin-polarised): from 26 s (bands at 158 k-points) to 29 s (bands at 127 k-points) on 16 vCPUs (AMD EPYC), summing to 83 s.", "Together these used 4.0 vCPU-hours."]}}